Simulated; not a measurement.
{"formula": "Sr2Pd4SnSb3", "space_group": "P-4m2", "property": "Mössbauer parameters", "of": {"nucleus": "119Sn"}, "method": {"name": "r²SCAN", "program": "dft", "known_error": "In our tests its isomer shifts missed 27 measured ones by 0.12 mm/s on average, and its splittings were typically a quarter off, and too large for tin(II)."}, "notes": ["The parameters are for atoms at rest. Velocities are for the γ ray of 23.87 keV. The splitting has the sign of eQVzz, for the excited level's tabulated quadrupole moment Q of −132 mb (Stone, IAEA, INDC(NDS)-0833, 2021).", "The isomer shift is against CaSnO₃ or SnO₂, from the density at the nucleus by a straight line that is fitted to the measured shifts of 27 sites. How well it ranks similar crystals hasn't been tested.", "Spin–orbit coupling is left out, which can move the gradients at and beside Sn and Sb. In our tests it moved some heavy elements' by next to nothing, and Bi's in Bi₂Se₃ by over half."], "structure": {"cell": {"a": 4.622, "c": 10.905}, "sites": [["Sr", "2g", 0, 0.5, 0.2408], ["Pd", "1a", 0, 0, 0], ["Pd", "1b", 0.5, 0.5, 0], ["Pd", "2g", 0, 0.5, 0.6304], ["Sn", "1c", 0.5, 0.5, 0.5], ["Sb", "1d", 0, 0, 0.5], ["Sb", "2g", 0, 0.5, 0.8731]], "relaxed_in": "r²SCAN", "starting_structure": "a calculated one from the Alexandria database"}, "values": {"sites": {"Sn": {"isomer_shift_mm_per_s": 2.07, "quadrupole_splitting_mm_per_s": 1.4, "Vzz_1e21_V_per_m2": -16.9, "asymmetry": 0, "Vzz_axis": "along c"}}}, "ground_state": {"method": "r²SCAN", "program": "dft", "energy_above_hull_meV_per_atom": 0, "magnetic_order": "none"}, "notes_on_the_results": {"notes": ["By Löwdin's projections, Sn's valence shell holds 1.45 s and 2.68 p electrons, of which the p orbital along the axis of Vzz holds 1.07 electrons, and the two across it 0.81 each on average. These counts move charge from anions to cations, so they compare only between sites with like neighbours, and to about 0.03 electron. In our tests such counts followed large changes of a gradient, but not always those of about 10%. In a few test crystals an s electron was worth about +3.6 mm/s of shift, and a p electron −0.4."]}, "run_times": {"this_property": ["r²SCAN single point with electric field gradients (10 atoms, 1,620 k-points): 29 s on 16 vCPUs (AMD EPYC).", "r²SCAN single point with electric field gradients (10 atoms, 784 k-points): 64 s on 4 vCPUs (AMD EPYC).", "r²SCAN single point (10 atoms, 384 k-points): 50 s on 4 vCPUs (AMD EPYC).", "Together these used 15 vCPU-minutes."]}}